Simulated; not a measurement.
{"film": "ZrAl3", "face": "D0₂₃-ZrAl₃(110)", "precursor": "Zr(CH3O)(MeCp)2(CH3)", "co_reactants": ["Al(CH3)3"], "abbreviations": {"MeCpH": "1-methylcyclopentadiene, C6H8", "MeCp": "methylcyclopentadienyl, C6H7"}, "about": "A calculated cycle of thermal atomic layer deposition (ALD), in growth on one face of the film itself, so it says nothing of nucleation on another material. Its values are calculated, and use a measurement only where they say so. The precursor and the process may never have been tried, and volatility wasn't calculated. * marks an adsorbed species, (g) a gas and (s) a solid. Formulas show which atoms are joined, and no multiple bonds.", "caveat": "In rev-vdW-DF2's tests of this slab with Cl, CO and an adatom, a finer k-mesh than the energies' moved an energy of adsorption by up to 0.03 eV (1.9%), a wider cell (where the site was the same) by 0.01 eV (0.7%), and more held layers by 0.05 eV (3.6%), where the percentages are of those energies' mean size. The film is taken to be this form of the crystal, though it may grow in another, or be amorphous.", "series": ["Thermal ALD on D0₂₃-ZrAl₃(110) with Al(CH3)3, in which the metal's precursor changes", "Thermal ALD on D0₂₃-ZrAl₃(110) from Zr(CH3O)(MeCp)2(CH3), in which the co-reactant changes", "Thermal ALD from Zr(CH3O)(MeCp)2(CH3) and Al(CH3)3, in which the film or its face changes"], "conditions": "Zr(CH3O)(MeCp)2(CH3) at 10 Pa for 2 s, then Al(CH3)3 at 100 Pa for 10 s, each followed by 5 s in vacuum. Single Al(CH3)3 units are in equilibrium with larger molecules, which are taken to land as such units with no barrier.", "method": {"slab": "The slab was cut from the crystal at rev-vdW-DF2's lattice (a = 4.007, c = 17.296 Å), and is 8.6 Å thick, with its lowest 57% of atoms held and Al outermost. In rev-vdW-DF2 it had the lowest surface energy of 26 endings of 5 low-index faces that aren't polar, each in its smallest cell, at chemical potentials midway between those of the film's equilibria with its two neighbouring solids.", "dft": "Plane-wave PAW DFT in our DFT code. Each adsorbed fragment and each step was calculated alone on a slab about 11 to 14 Å wide. Learned potentials proposed poses and paths, and rev-vdW-DF2 gave the structures and the adsorbates' harmonic vibrations. r²SCAN+rVV10, optB88-vdW and RPBE are single points on those. optB88-vdW is close kin to rev-vdW-DF2, so their agreement shows little. RPBE has no dispersion, and can leave a molecule unbound on those structures, which acts as a false barrier to its landing, so its kinetics means little for bulky precursors.", "network": "The steps were listed by rule: the loss of each ligand, the scissions of small fragments, chosen transfers of H and of ligands, and the ways to volatile products. A step outside that list may be faster. A metal complex or silane that any of our cycles doses is taken only in the pose in which it lands, even where a step makes it on the face. Some have a form that is lower by 0.2 to about 2 eV, so such a step can be far too slow. A larger ligand breaks down only by the one or two routes that a rough search with the learned potential PET-MAD found easiest, and takes H in one order. That choice matters: for one Ru precursor, adding other cycles' carbon fragments cut the growth 7 to 600 times, and the precursor's own deposition thousands of times. The co-reactant by itself runs on all this cycle's steps, which depend on the precursor's ligands, so its own deposit, and whether growth counts as self-limited, can differ greatly between cycles on one face.", "rates": "Harmonic transition-state theory, on the adsorbates' own modes less a saddle's lowest, with those under 50 cm⁻¹ raised to that, and ideal gases with their full entropy. There's no tunnelling, and equivalent paths count once. Diffusion and a molecule's landing in its adsorbed state are assumed to have no barrier. An atom joins or leaves a solid, with no barrier, as a bare adatom. On a flat face a lone one usually lies well above the solid, so the last ligand may leave more easily at a real step or island. A metal atom can also do so with one of the face's O, as at a kink, and in a further run with one halogen. Either can give etching, which may or may not be real. Where DFT's layers of a compound film's own elements, or of Al or Zn, gather into islands, atoms also pass straight between those and the solids, which can speed etching as well as growth, though a step's values are a lone adatom's. Other atoms first have to leave theirs.", "simulation": "Our own mean-field rate equations, with 15 sites a nm² and nothing fitted to measurements, ran from the clean face for up to 100 cycles. Residues can go on building up for thousands, so even a growth that isn't marked as still changing may later fall, or stop. By-products never return, one with a metal, Si or B but no C or H leaves no faster than its vapour pressure in that functional allows (where it isn't also a reactant, and the calculated solids and 100 Pa of O2 can make it up; RPBE's is often many powers of ten above the others', and can give false etching), and the face keeps its structure. In a cycle, residues stay on top and block the face, and a solid that their chemical potentials favour is only noted. The precursor was also run by itself, on the steps that all its cycles on this face share, and once more with its metal's carbides, nitrides, oxides and phosphides free to grow and one atomic layer of the film within reach. Any carbon of its own can also become graphite, with no barrier, in a third such run, and in no other. In those three its own O, and its N except on a nitride, are crowded as its other fragments are. No other solid has a surface of its own, so the model can miss the growth of an oxide that ends a real window. The cycles ended sooner only where they repeated exactly, or were very slow to integrate. Any others are marked as still changing if their deposit varied by over 5% plus 0.005 atoms a nm² in the last 30, unless they swing. A swing's mean can depend on the time steps. The metal and each calculated compound of the film's two elements can grow, with no barrier to nucleation or to mixing, though a bare metal atom reaches a compound only through its pure solid, and one atomic layer of the earlier film can react in each cycle, or in the whole of a reactant's run by itself. Many windows rest on that depth. Bare foreign adatoms that are under 1e-20 a site name no solid, unless the face also holds islands of them, or bare carbon chains.", "crowding": "A fragment's binding weakens as in DFT's layers of it, or of one with the same two or more atoms other than H, and steeply beyond the densest, which a small cell can make too sharp for a large ligand. Any other, and NH3, is raised by the layer's spreading pressure times its van der Waals footprint, and if it's volatile by at most its binding. Any attraction in DFT's layers is left out, unless single atoms gather into islands. A gas with a calculated vapour pressure counts as volatile above 1e-4 Pa, a sharp switch that can itself start or stop the growth. Only this cycle's own layers lend their curves, so another cycle on this face may crowd the same fragment differently. A molecule that may lie on top of the layer takes almost no room, so one that evaporates slowly can pile up past a layer. A metal complex's saddle is raised as its reactants are, and any other by the mean of its two sides. There are no hydrogen bonds between unlike species, so NH3 and H2O are hindered too much. In 5678 of our rev-vdW-DF2 calculations of a fragment or a saddle in a layer of another, made after this rule was chosen, the mean rise was 0.52 eV, and 0.80 eV by this rule, whose mean error was 0.50 eV (77% of the rises' mean size). 40% of those layers were of O, CO, Cl or F, and 75% on pure metals. A full layer can jam, since a step's products need their whole size in it, which can give a false lack of growth. Growth can be very sensitive to those sizes: making one residue 7% smaller cut one cycle's a hundredfold, and giving fragments that differ only in H their own sizes, in place of one, moved some onsets by over 200 K, in several functionals alike. The model also assumes that H crowds only H, that bare metal atoms crowd only each other, that a co-reactant's own O, N, halogen, Si, B, Al or Zn species crowd only each other (but for O beside a halide or oxide precursor), and that all the rest crowd each other. In DFT's layers those groups do crowd each other. The assumption stands in for a real layer's defects and for reactions on top of it, so the groups' amounts can add up to more than a real face holds. One further run has a single group. Where a layer was calculated in two cells, and its lone fragment binds more strongly in the wider one than in the narrower, that gain is left out, as is any smaller repulsion."}, "checks_against_measurements": ["This model missed our pass mark against published processes (70% of each outcome right, and temperatures within 50 K, better than guessing their median and 75% in order). So did an earlier version, whose cases guided its changes. It ran at its own doses, on flat faces, and is fitted to no case, but wasn't built blind to any. Growth counted, self-limited or not, at any temperature that the paper tried, unless one foreign solid stayed favoured. The figures are rev-vdW-DF2's. Its new cases are too few for a pass. Of 6 processes that grew the metal, it grew it in 3, but all of those are just old cases with one more dose. In 6 that grew an oxide or a nitride, it grew no metal, but nothing else either. For 7 precursors, its temperatures of decomposition were a mean 219 K from the published ones (42% of the absolute temperature; +162 K with its sign), or 120 K (23%; +40 K) if their carbon can become graphite, against 85 K for guessing their median. Many of the published ones are only upper bounds, and one is disputed. On the old cases, which are no test of the changes, it grew the metal in 19 of the 24 that did (RPBE in 4, and rev-vdW-DF2 in 2 if every adsorbate crowds every other), and wrongly in 3 of the 11 that didn't. It was off by 78 K (16%; +58 K) in 18 lowest reported temperatures of growth, against 47 K for guessing, and by 267 K (50%; +255 K) in 8 of decomposition, or 126 K (24%; +37 K) with graphite, against 86 K. Temperatures outside 50 to 650 °C count as those ends, and without graphite 9 of the 15 precursors didn't decompose below 650 °C. Most of the processes that grew the metal burn the ligands of Ru, Rh or Ir, and none confirms the model's growth from a chloride, or of a silicide or an aluminide.", "The model also missed our pass mark on published processes for Co, Cu, Ni, Pt, W and four nitrides, with no silicide or aluminide among them. They were listed beforehand, but the model was then changed after runs on closely related cycles, and a few weren't calculated. In rev-vdW-DF2 it grew the metal in 13 of 15 that did (7 if every adsorbate crowds every other, and 4 in RPBE), though two of those were only a Cu precursor's own decomposition. The count stayed at 13 until more of nitrogen's steps were added, which made it 14, but that came after these results had been seen, so the gain is no test. It grew the metal in just 2 of 12 more that had been set aside as poorer tests. It grew a conducting nitride in 2 of 10 that did, and only from 450 °C. Of 28 that gave an oxide, another nitride or nothing, it wrongly grew the conductor in 11 (4 with that crowding), and nothing in 14. With O₂ or O₃ as the only co-reactant, all 12 processes of Co, Cu, Ni and W really gave oxides, but it gave the metal in 7. It was off by a mean 122 K (23% of the absolute temperature; +89 K with its sign) in 11 lowest reported temperatures of growth, most of all on the nitrides, against 79 K for guessing their median. In 11 temperatures of decomposition, many only bounds and none on Cu or Ni, it was off by 264 K (51%; +264 K), or 135 K (26%; +84 K) with graphite, against 66 K. Those figures count as 650 °C the 2 that didn't grow below that, and the 7 that didn't decompose (1 with graphite).", "Against the tabulated enthalpies of 26 whole reactions of 12 precursors (halides, carbonyls and RuO₄), for each molecule of precursor, the mean absolute error was 1.57 eV (47% of the mean size) in rev-vdW-DF2, 1.59 (47%) in r²SCAN+rVV10, 1.94 (57%) in optB88-vdW and 1.76 (52%) in RPBE. Every one was too far uphill in every method, so the methods' spread doesn't show this error. VASP repeated three of them in all but RPBE, and was a further 0.05 to 0.36 eV uphill (2% to 13% of the error). In rev-vdW-DF2, 93 differences between them of over 0.3 eV (5.1 on average) were 15% off, and 95% had the right sign. So rev-vdW-DF2 missed our pass mark (0.5 eV and 15%). For 3 that burn two precursors' ligands, the mean absolute error was 5.53 eV (8.9% of the mean size) in rev-vdW-DF2, 4.46 (7.1%) in r²SCAN+rVV10, 5.67 (9.1%) in optB88-vdW and 4.88 (7.8%) in RPBE. So rev-vdW-DF2 missed our pass mark (the same).", "Against 15 barriers of small molecules on Ru, Rh, Ir and NiAl, derived from measurements (three are those of functionals that match molecular beams, one of them RPBE), the mean absolute error was 0.41 eV (46% of the mean size) in rev-vdW-DF2, 0.50 (55%) in r²SCAN+rVV10, 0.35 (39%) in optB88-vdW and 0.16 (18%) in RPBE. On average rev-vdW-DF2 put the 7 from the gas 0.56 eV (77%) too low, the 5 splittings on the surface 0.29 eV (31%) too low and the 3 recombinations 0.28 eV (22%) too high. In rev-vdW-DF2, 29 differences between them of over 0.2 eV (0.87 on average) were 58% off, and 86% had the right sign. So rev-vdW-DF2 missed our pass mark (0.2 eV and 25%, with differences under 50% off and 85% right in sign). RPBE met it. Trends between faces are barely tested. No measured case had a halogen, a precursor or a large ligand, or was on Mo or a silicide.", "Against 9 binding energies of H, O and small molecules on Ru, Rh and Ir, derived from measurements, the mean absolute error was 0.33 eV (29% of the mean size) in rev-vdW-DF2, 0.49 (43%) in r²SCAN+rVV10, 0.33 (29%) in optB88-vdW and 0.29 (25%) in RPBE. In rev-vdW-DF2, all of them were too strong. RPBE's error is mostly that of NH₃ and two alkanes, which it binds too weakly or not at all. In rev-vdW-DF2, 7 differences between them of over 0.2 eV (0.61 on average) were 25% off, and 100% had the right sign. So rev-vdW-DF2 missed our pass mark (0.2 eV and 25%, with differences under 50% off and 85% right in sign). Trends between faces are barely tested. No measured case had a halogen, a precursor or a large ligand, or was on Mo or a compound."], "this_network": {"fragments": 83, "steps": {"with a saddle": 121, "with no saddle on their lowest proposed path": 8, "with an estimated top": 3, "dropped, since a fragment of theirs falls apart by itself": 1}, "layers": 14}, "how_steps_are_given": "Each functional's list is the reaction energy and the barrier (electronic, in eV), and log10 of the rate constant per second at 200, 300 and 400 °C. All are for the bare face, and count from reactants that lie apart, so crowding changes them. A rate is the constant times each reactant's coverage, and a landing's is for one site at its dose's pressure. The bonds and the prefactor are rev-vdW-DF2's, and the prefactor goes with the electronic barrier at 300 °C. The lists of fastest steps rank only scissions, chosen transfers and desorption, and not additions or most other reverse steps, which may be faster.", "cycle": {"simulation": "rev-vdW-DF2's at 400 °C", "outcome": "the cycles deposit an excess of the co-reactant's metal, with solid C favoured; the co-reactant by itself, from the clean face, goes on depositing its own metal", "route": "A closed route for one unit of film, which doesn't run at any useful rate. It's pieced together from the commonest steps in any of that simulation's cycles, with a preference for taking up a co-reactant and for ordinary by-products. It builds more of a large ligand than it takes up, by running that ligand's breakdown backwards. That is unlikely to be real, as the listed steps can make few other large molecules.", "net": {"reaction": "Zr(CH3O)(MeCp)2(CH3)(g) + 3 Al(CH3)3(g) → ZrAl3(s) + 7/3 cyclo[C(CH2)CHCHCHCH](g) + CO(g) + 1/2 H2(g) + 8 CH4(g)", "electronic energy, and free energy at 200, 300 and 400 °C with each gas at 1 bar, in eV": {"rev-vdW-DF2": [1.85, -2.46, -3.29, -4.09], "r²SCAN+rVV10": [2.32, -1.99, -2.81, -3.62], "optB88-vdW": [2.39, -1.92, -2.75, -3.55], "RPBE": [0.61, -3.7, -4.53, -5.33]}, "agreement": "The functionals agree on the sign at 300 °C, where they differ by up to 1.78 eV, or 53% of its mean size."}, "doses": [{"dose": "Zr(CH3O)(MeCp)2(CH3)", "sum": "Zr(CH3O)(MeCp)2(CH3)(g) + 11/3 Al* + 1/3 cyclo[C(CH)CCCHCH]* → ZrAl3(s) + 2/3 Al(CH3)3(g) + 7/3 cyclo[C(CH2)CHCHCHCH](g) + 1/2 H2(g) + O*", "steps": [{"step": "Zr(CH3O)(MeCp)2(CH3)(g) → Zr(CH3O)(MeCp)2(CH3)*", "rev-vdW-DF2": [-1.31, 0.0, 3.7, 3.6, 3.6], "r²SCAN+rVV10": [-1.42, 0.0, 3.7, 3.6, 3.6], "optB88-vdW": [-1.47, 0.0, 3.7, 3.6, 3.6], "RPBE": [0.22, 0.22, -6.5, -5.9, -5.4]}, {"step": "Zr(CH3O)(MeCp)2(CH3)* → Zr(CH3O)(MeCp)2* + CH3*", "rev-vdW-DF2": [-0.73, 0.44, 8.7, 9.4, 10.0], "r²SCAN+rVV10": [-0.66, 0.48, 8.2, 9.0, 9.6], "optB88-vdW": [-0.71, 0.47, 8.3, 9.2, 9.8], "RPBE": [-0.73, 0.58, 7.1, 8.2, 8.9], "bonds_at_the_saddle": "Zr–C 3.28 Å", "log10_prefactor": 13.3}, {"step": "Zr(CH3O)(MeCp)2* → Zr(CH3O)(MeCp)* + (MeCp)*", "note": "Its lowest proposed path had no saddle. Any further barrier is the height of a pose on that path over the lowest one.", "rev-vdW-DF2": [-0.26, 0.59, 8.0, 9.1, 9.9], "r²SCAN+rVV10": [-0.3, 0.57, 8.2, 9.3, 10.1], "optB88-vdW": [-0.16, 0.71, 6.7, 8.1, 9.0], "RPBE": [-0.29, 0.88, 4.9, 6.5, 7.7], "log10_prefactor": 14.3}, {"step": "Zr(CH3O)(MeCp)* → Zr(MeCp)* + CH3O*", "rev-vdW-DF2": [-0.09, 0.82, 4.3, 5.8, 6.9], "r²SCAN+rVV10": [-0.08, 0.93, 3.1, 4.8, 6.0], "optB88-vdW": [-0.08, 0.83, 4.2, 5.7, 6.8], "RPBE": [-0.27, 0.74, 5.1, 6.5, 7.5], "bonds_at_the_saddle": "Zr–O 3.01 Å", "log10_prefactor": 13.0}, {"step": "Zr(MeCp)* → Zr(cyclo[C(CH2)CHCHCHCH])* + H*", "rev-vdW-DF2": [0.27, 0.93, 3.8, 5.2, 6.3], "r²SCAN+rVV10": [0.26, 1.0, 3.0, 4.6, 5.7], "optB88-vdW": [0.31, 1.0, 3.0, 4.6, 5.8], "RPBE": [0.44, 1.11, 1.8, 3.7, 4.9], "bonds_at_the_saddle": "C–H 1.66 Å", "log10_prefactor": 13.4}, {"step": "Zr(cyclo[C(CH2)CHCHCHCH])* → Zr* + cyclo[C(CH2)CHCHCHCH]*", "rev-vdW-DF2": [1.98, 2.56, -13.9, -9.3, -6.0], "r²SCAN+rVV10": [2.1, 2.77, -16.2, -11.2, -7.6], "optB88-vdW": [1.94, 2.48, -13.1, -8.6, -5.4], "RPBE": [2.01, 2.68, -15.2, -10.3, -6.9], "bonds_at_the_saddle": "Zr–C 3.39 Å", "log10_prefactor": 13.2}, {"step": "(MeCp)* → cyclo[C(CH2)CHCHCHCH]* + H*", "rev-vdW-DF2": [0.3, 1.28, 0.4, 2.4, 3.9], "r²SCAN+rVV10": [0.33, 1.39, -0.8, 1.5, 3.1], "optB88-vdW": [0.32, 1.3, 0.2, 2.3, 3.7], "RPBE": [0.45, 1.47, -1.6, 0.8, 2.5], "bonds_at_the_saddle": "C–H 1.76 Å", "log10_prefactor": 13.7}, {"step": "cyclo[C(CH)CCCHCH]* + H* → cyclo[C(CH2)CCCHCH]*", "times": "1/3", "rev-vdW-DF2": [-0.18, 1.16, 1.0, 3.2, 4.7], "r²SCAN+rVV10": [-0.19, 1.21, 0.5, 2.7, 4.3], "optB88-vdW": [-0.21, 1.23, 0.3, 2.6, 4.2], "RPBE": [-0.34, 1.24, 0.2, 2.5, 4.1], "bonds_at_the_saddle": "C–H 1.52 Å", "log10_prefactor": 13.4}, {"step": "cyclo[C(CH2)CCCHCH]* + H* → cyclo[C(CH2)CCHCHCH]*", "times": "1/3", "rev-vdW-DF2": [0.23, 1.43, -1.7, 0.9, 2.8], "r²SCAN+rVV10": [0.24, 1.49, -2.4, 0.3, 2.3], "optB88-vdW": [0.2, 1.49, -2.3, 0.4, 2.3], "RPBE": [0.11, 1.45, -2.0, 0.7, 2.6], "bonds_at_the_saddle": "C–H 1.71 Å", "log10_prefactor": 13.5}, {"step": "cyclo[C(CH2)CCHCHCH]* + H* → cyclo[C(CH2)CHCHCHCH]*", "times": "1/3", "rev-vdW-DF2": [-0.35, 0.92, 3.8, 5.5, 6.7], "r²SCAN+rVV10": [-0.38, 0.9, 4.0, 5.6, 6.8], "optB88-vdW": [-0.3, 1.05, 2.5, 4.4, 5.7], "RPBE": [-0.57, 0.87, 4.4, 6.0, 7.1], "bonds_at_the_saddle": "C–H 1.76 Å", "log10_prefactor": 13.6}, {"step": "cyclo[C(CH2)CHCHCHCH]* → cyclo[C(CH2)CHCHCHCH](g)", "times": "7/3", "rev-vdW-DF2": [1.98, 1.98, -3.5, 0.1, 2.5], "r²SCAN+rVV10": [2.1, 2.1, -4.8, -1.0, 1.6], "optB88-vdW": [1.96, 1.96, -3.3, 0.2, 2.7], "RPBE": [0.99, 0.99, 7.0, 8.7, 9.9], "log10_prefactor": 17.4}, {"step": "CH3O* → CH3* + O*", "rev-vdW-DF2": [-0.94, 1.37, 0.2, 2.6, 4.4], "r²SCAN+rVV10": [-0.96, 1.4, 0.0, 2.4, 4.2], "optB88-vdW": [-1.06, 1.27, 1.3, 3.5, 5.1], "RPBE": [-0.88, 1.46, -0.7, 1.9, 3.7], "bonds_at_the_saddle": "C–O 2.11 Å", "log10_prefactor": 14.7}, {"step": "Al* + CH3* → Al(CH3)*", "times": "2/3", "rev-vdW-DF2": [-0.13, 0.67, 5.2, 6.4, 7.3], "r²SCAN+rVV10": [-0.23, 0.67, 5.3, 6.5, 7.3], "optB88-vdW": [-0.11, 0.71, 4.8, 6.1, 7.0], "RPBE": [-0.17, 0.74, 4.5, 5.9, 6.8], "bonds_at_the_saddle": "Al–C 2.36 Å", "log10_prefactor": 12.3}, {"step": "Al(CH3)* + CH3* → Al(CH3)2*", "times": "2/3", "rev-vdW-DF2": [0.11, 0.12, 10.7, 10.9, 11.0], "r²SCAN+rVV10": [0.11, 0.15, 10.3, 10.5, 10.7], "optB88-vdW": [0.12, 0.12, 10.6, 10.8, 11.0], "RPBE": [0.23, 0.23, 9.4, 9.8, 10.1], "bonds_at_the_saddle": "Al–C 2.52 Å", "log10_prefactor": 11.9}, {"step": "Al(CH3)2* + CH3* → Al(CH3)3*, with no saddle by assumption", "times": "2/3", "note": "Many starts of Al(CH3)3* fell apart as they relaxed on the learned potential PET-MAD, so the simulation lets it split and rejoin with no saddle, beside any path that has one. DFT didn't test that.", "reaction_energy_eV": {"rev-vdW-DF2": -0.03, "r²SCAN+rVV10": -0.13, "optB88-vdW": -0.02, "RPBE": 0.11}}, {"step": "Al(CH3)3* → Al(CH3)3(g)", "times": "2/3", "rev-vdW-DF2": [1.23, 1.23, 5.9, 8.0, 9.4], "r²SCAN+rVV10": [1.44, 1.44, 3.6, 6.1, 7.8], "optB88-vdW": [1.17, 1.17, 6.4, 8.4, 9.8], "RPBE": [0.35, 0.35, 13.0, 13.1, 13.1], "log10_prefactor": 18.8}, {"step": "2 H* → H2*", "times": "1/2", "note": "Its top is the highest of several saddles.", "rev-vdW-DF2": [0.5, 1.0, 2.9, 4.7, 6.0], "r²SCAN+rVV10": [0.6, 1.1, 1.8, 3.8, 5.2], "optB88-vdW": [0.48, 1.07, 2.1, 4.1, 5.5], "RPBE": [0.38, 1.03, 2.6, 4.5, 5.8], "bonds_at_the_saddle": "H–H 1.08 Å", "log10_prefactor": 13.5}, {"step": "H2* → H2(g)", "times": "1/2", "rev-vdW-DF2": [0.06, 0.06, 11.4, 11.4, 11.3], "r²SCAN+rVV10": [0.05, 0.05, 11.5, 11.4, 11.4], "optB88-vdW": [0.07, 0.07, 11.3, 11.3, 11.2], "RPBE": [-0.01, 0.0, 12.1, 11.9, 11.8], "log10_prefactor": 11.9}, {"step": "Zr* → Zr(s)", "reaction_energy_eV": {"rev-vdW-DF2": -0.55, "r²SCAN+rVV10": -0.43, "optB88-vdW": -0.56, "RPBE": -0.34}}, {"step": "2/3 Zr(s) + Al* → 1/3 Zr2Al3(s)", "times": "3/2", "reaction_energy_eV": {"rev-vdW-DF2": -0.89, "r²SCAN+rVV10": -1.02, "optB88-vdW": -0.87, "RPBE": -0.86}}, {"step": "1/3 Zr2Al3(s) + Al* → 2/3 ZrAl3(s)", "times": "3/2", "reaction_energy_eV": {"rev-vdW-DF2": -0.47, "r²SCAN+rVV10": -0.51, "optB88-vdW": -0.44, "RPBE": -0.42}}]}, {"dose": "Al(CH3)3", "sum": "11/3 Al(CH3)3(g) + O* → 11/3 Al* + 1/3 cyclo[C(CH)CCCHCH]* + CO(g) + 8 CH4(g)", "steps": [{"step": "Al(CH3)3(g) → Al(CH3)3*", "times": "11/3", "rev-vdW-DF2": [-1.23, 0.0, 5.0, 4.9, 4.9], "r²SCAN+rVV10": [-1.44, 0.0, 5.0, 4.9, 4.9], "optB88-vdW": [-1.17, 0.0, 5.0, 4.9, 4.9], "RPBE": [-0.35, 0.0, 2.8, 2.4, 2.1]}, {"step": "Al(CH3)3* → Al(CH3)2* + CH3*, with no saddle by assumption", "times": "11/3", "note": "Many starts of Al(CH3)3* fell apart as they relaxed on the learned potential PET-MAD, so the simulation lets it split and rejoin with no saddle, beside any path that has one. DFT didn't test that.", "reaction_energy_eV": {"rev-vdW-DF2": 0.03, "r²SCAN+rVV10": 0.13, "optB88-vdW": 0.02, "RPBE": -0.11}}, {"step": "Al(CH3)2* → Al(CH3)* + CH3*", "times": "11/3", "rev-vdW-DF2": [-0.11, 0.01, 12.6, 12.7, 12.7], "r²SCAN+rVV10": [-0.11, 0.04, 12.3, 12.4, 12.4], "optB88-vdW": [-0.12, 0.0, 12.7, 12.7, 12.7], "RPBE": [-0.23, 0.0, 12.7, 12.7, 12.7], "bonds_at_the_saddle": "Al–C 2.52 Å", "log10_prefactor": 12.7}, {"step": "Al(CH3)* → Al* + CH3*", "times": "11/3", "rev-vdW-DF2": [0.13, 0.81, 3.8, 5.2, 6.2], "r²SCAN+rVV10": [0.23, 0.9, 2.8, 4.4, 5.5], "optB88-vdW": [0.11, 0.82, 3.6, 5.1, 6.1], "RPBE": [0.17, 0.91, 2.7, 4.3, 5.5], "bonds_at_the_saddle": "Al–C 2.36 Å", "log10_prefactor": 12.3}, {"step": "CH3* → CH2* + H*", "times": "3", "rev-vdW-DF2": [-0.19, 1.27, -0.1, 2.0, 3.5], "r²SCAN+rVV10": [-0.21, 1.28, -0.2, 1.9, 3.4], "optB88-vdW": [-0.19, 1.35, -0.9, 1.3, 2.9], "RPBE": [-0.04, 1.44, -1.8, 0.6, 2.3], "bonds_at_the_saddle": "C–H 1.62 Å", "log10_prefactor": 13.2}, {"step": "CH2* → CH* + H*", "times": "3", "rev-vdW-DF2": [0.4, 1.18, 2.0, 3.9, 5.3], "r²SCAN+rVV10": [0.32, 1.28, 0.9, 3.1, 4.6], "optB88-vdW": [0.4, 1.22, 1.6, 3.6, 5.0], "RPBE": [0.58, 1.36, 0.1, 2.4, 4.0], "bonds_at_the_saddle": "C–H 1.75 Å", "log10_prefactor": 14.3}, {"step": "CH* → C* + H*", "rev-vdW-DF2": [0.66, 1.62, -3.1, -0.2, 1.7], "r²SCAN+rVV10": [0.78, 1.88, -5.8, -2.5, -0.2], "optB88-vdW": [0.62, 1.62, -3.0, -0.2, 1.8], "RPBE": [0.76, 1.75, -4.4, -1.4, 0.8], "bonds_at_the_saddle": "C–H 1.59 Å", "log10_prefactor": 14.0}, {"step": "2 CH* → C2H2*", "times": "2/3", "rev-vdW-DF2": [-0.13, 0.97, 2.0, 3.8, 5.0], "r²SCAN+rVV10": [-0.02, 1.27, -1.2, 1.1, 2.8], "optB88-vdW": [-0.02, 1.03, 1.3, 3.3, 4.6], "RPBE": [-0.18, 0.96, 2.1, 3.9, 5.1], "bonds_at_the_saddle": "C–C 2.19 Å", "log10_prefactor": 12.3}, {"step": "C2H2* → CHC* + H*", "times": "2/3", "rev-vdW-DF2": [0.8, 1.63, -2.1, 0.7, 2.7], "r²SCAN+rVV10": [0.99, 1.89, -4.8, -1.6, 0.7], "optB88-vdW": [0.78, 1.61, -1.8, 0.9, 2.8], "RPBE": [0.84, 1.67, -2.4, 0.4, 2.4], "bonds_at_the_saddle": "C–H 1.92 Å", "log10_prefactor": 15.1}, {"step": "CHC* → C2* + H*", "times": "1/3", "rev-vdW-DF2": [0.36, 0.9, 5.0, 6.5, 7.5], "r²SCAN+rVV10": [0.37, 0.98, 4.1, 5.8, 6.9], "optB88-vdW": [0.32, 0.86, 5.4, 6.8, 7.8], "RPBE": [0.36, 0.92, 4.8, 6.3, 7.4], "bonds_at_the_saddle": "C–H 1.86 Å", "log10_prefactor": 14.4}, {"step": "CHC* + CH* → CHCHC*", "times": "1/3", "rev-vdW-DF2": [-0.54, 0.82, 3.9, 5.4, 6.5], "r²SCAN+rVV10": [-0.48, 0.86, 3.4, 5.1, 6.2], "optB88-vdW": [-0.48, 0.84, 3.6, 5.2, 6.3], "RPBE": [-0.64, 0.81, 3.9, 5.5, 6.5], "bonds_at_the_saddle": "C–C 2.09 Å", "log10_prefactor": 12.6}, {"step": "CHCHC* + C2* → CCHCHCC*", "times": "1/3", "rev-vdW-DF2": [-0.45, 1.0, 1.9, 3.8, 5.1], "r²SCAN+rVV10": [-0.57, 1.06, 1.3, 3.3, 4.7], "optB88-vdW": [-0.47, 1.03, 1.6, 3.5, 4.9], "RPBE": [-0.48, 1.1, 0.9, 2.9, 4.4], "bonds_at_the_saddle": "C–C 2.10 Å", "log10_prefactor": 12.6}, {"step": "CCHCHCC* → cyclo[CCCCHCH]*", "times": "1/3", "rev-vdW-DF2": [-0.28, 0.64, 5.7, 6.8, 7.6], "r²SCAN+rVV10": [-0.16, 0.81, 3.8, 5.3, 6.4], "optB88-vdW": [-0.21, 0.66, 5.5, 6.6, 7.5], "RPBE": [-0.3, 0.59, 6.1, 7.2, 8.0], "bonds_at_the_saddle": "C–C 2.38 Å", "log10_prefactor": 12.4}, {"step": "cyclo[CCCCHCH]* + CH* → cyclo[C(CH)CCCHCH]*", "times": "1/3", "rev-vdW-DF2": [-0.58, 1.15, 0.1, 2.3, 3.8], "r²SCAN+rVV10": [-0.48, 1.28, -1.2, 1.1, 2.8], "optB88-vdW": [-0.47, 1.16, 0.0, 2.2, 3.7], "RPBE": [-0.61, 1.22, -0.6, 1.7, 3.2], "bonds_at_the_saddle": "C–C 2.15 Å", "log10_prefactor": 12.4}, {"step": "CH3* + H* → CH4*", "times": "8", "rev-vdW-DF2": [-0.12, 1.27, -0.3, 2.1, 3.7], "r²SCAN+rVV10": [-0.12, 1.31, -0.6, 1.8, 3.5], "optB88-vdW": [-0.11, 1.34, -1.0, 1.5, 3.3], "RPBE": [-0.3, 1.25, -0.1, 2.3, 3.9], "bonds_at_the_saddle": "C–H 1.52 Å", "log10_prefactor": 13.3}, {"step": "CH4* → CH4(g)", "times": "8", "rev-vdW-DF2": [0.13, 0.13, 11.3, 11.4, 11.4], "r²SCAN+rVV10": [0.13, 0.13, 11.3, 11.4, 11.4], "optB88-vdW": [0.16, 0.16, 11.0, 11.1, 11.1], "RPBE": [-0.04, 0.0, 13.0, 12.9, 12.7], "log10_prefactor": 12.5}, {"step": "C* + O* → CO*", "note": "Its lowest proposed path had no saddle. Any further barrier is the height of a pose on that path over the lowest one.", "rev-vdW-DF2": [1.55, 1.91, -7.2, -3.6, -1.0], "r²SCAN+rVV10": [1.75, 2.09, -9.1, -5.2, -2.4], "optB88-vdW": [1.76, 2.06, -8.8, -4.9, -2.1], "RPBE": [1.1, 1.78, -5.8, -2.4, 0.0], "log10_prefactor": 13.2}, {"step": "CO* → CO(g)", "rev-vdW-DF2": [1.08, 1.08, 4.8, 6.6, 7.9], "r²SCAN+rVV10": [1.06, 1.06, 5.0, 6.8, 8.1], "optB88-vdW": [1.03, 1.03, 5.3, 7.0, 8.3], "RPBE": [0.66, 0.66, 9.3, 10.3, 11.1], "log10_prefactor": 16.1}]}]}, "competing_reactions": {"fastest_steps_of_each_reactant_and_ligand": {"Zr(CH3O)(MeCp)2(CH3)*": [{"step": "Zr(CH3O)(MeCp)2(CH3)* → Zr(CH3O)(MeCp)2* + CH3*", "values": "as above"}, {"step": "Zr(CH3O)(MeCp)2(CH3)* → Zr(CH3O)(MeCp)2(CH3)(g)", "rev-vdW-DF2": [1.31, 1.31, 7.0, 9.2, 10.7], "r²SCAN+rVV10": [1.42, 1.42, 5.7, 8.2, 9.9], "optB88-vdW": [1.47, 1.47, 5.2, 7.8, 9.5], "RPBE": [-0.22, 0.0, 13.0, 13.1, 13.1], "log10_prefactor": 20.7}, {"step": "Zr(CH3O)(MeCp)2(CH3)* → Zr(CH3O)(MeCp)2(CH2)* + H*", "rev-vdW-DF2": [-0.68, 0.66, 7.1, 8.0, 8.7], "r²SCAN+rVV10": [-0.76, 0.71, 6.5, 7.6, 8.3], "optB88-vdW": [-0.64, 0.72, 6.3, 7.4, 8.2], "RPBE": [-0.36, 0.89, 4.6, 6.0, 7.0], "bonds_at_the_saddle": "C–H 1.53 Å", "log10_prefactor": 13.8}], "Al(CH3)3*": [{"step": "Al(CH3)3* → Al(CH3)2* + CH3*", "note": "In DFT further bonds parted beyond its top.", "rev-vdW-DF2": [0.03, 0.03, 12.6, 12.6, 12.7], "r²SCAN+rVV10": [0.13, 0.13, 12.4, 12.4, 12.5], "optB88-vdW": [0.02, 0.02, 12.6, 12.6, 12.7], "RPBE": [-0.11, 0.01, 12.7, 12.7, 12.7], "bonds_at_the_saddle": "Al–C 2.56 Å", "log10_prefactor": 12.9}, {"step": "Al(CH3)3* → Al(CH3)3(g)", "values": "as above"}], "CH3*": [{"step": "CH3* → CH2* + H*", "values": "as above"}, {"step": "CH3* → CH3(g)", "rev-vdW-DF2": [2.19, 2.19, -6.6, -2.8, -0.2], "r²SCAN+rVV10": [2.03, 2.03, -5.0, -1.5, 1.0], "optB88-vdW": [2.19, 2.19, -6.7, -2.8, -0.2], "RPBE": [1.84, 1.84, -3.0, 0.2, 2.4], "log10_prefactor": 16.4}], "(MeCp)*": [{"step": "(MeCp)* → cyclo[C(CH3)CHCCHCH]* + H*", "rev-vdW-DF2": [0.31, 1.25, 1.3, 3.3, 4.7], "r²SCAN+rVV10": [0.33, 1.31, 0.6, 2.7, 4.2], "optB88-vdW": [0.29, 1.35, 0.2, 2.4, 4.0], "RPBE": [0.29, 1.37, 0.0, 2.2, 3.8], "bonds_at_the_saddle": "C–H 1.68 Å", "log10_prefactor": 14.3}, {"step": "(MeCp)* → cyclo[C(CH2)CHCHCHCH]* + H*", "values": "as above"}], "CH3O*": [{"step": "CH3O* → CH3* + O*", "values": "as above"}, {"step": "CH3O* → HCHO* + H*", "rev-vdW-DF2": [0.87, 1.99, -6.6, -3.3, -0.9], "r²SCAN+rVV10": [0.98, 2.09, -7.7, -4.2, -1.7], "optB88-vdW": [0.82, 2.03, -7.1, -3.7, -1.2], "RPBE": [0.85, 2.1, -7.8, -4.3, -1.8], "bonds_at_the_saddle": "C–H 1.74 Å", "log10_prefactor": 14.2}]}, "the_precursor_alone": {"about": "One dose and purge of the precursor on the clean face at 400 °C, in rev-vdW-DF2's simulation.", "gases_given_off_less_taken_up_per_nm2": {"H2(g)": 5.3, "Zr(CH3O)(MeCp)2(CH3)(g)": -1.0, "cyclo[C(CH2)CHCHCHCH](g)": 0.027, "CH4(g)": 0.018, "Al(MeCp)(g)": 0.0056}, "left_on_each_nm2": {"O*": 1.0, "Zr(cyclo[C(CH2)CHCHCHCH])*": 1.0, "cyclo[C(CH)CCCHCH]*": 0.92, "C*": 0.45, "cyclo[CCCCHCH]*": 0.33, "Al*": 0.2}, "one_of_its_routes": "Zr(CH3O)(MeCp)2(CH3)(g) → Zr(cyclo[C(CH2)CHCHCHCH])* + cyclo[C(CH)CCCHCH]* + 2/5 cyclo[CCCCHCH]* + 51/10 H2(g) + O*", "steps": [{"step": "Zr(CH3O)(MeCp)2(CH3)(g) → Zr(CH3O)(MeCp)2(CH3)*", "values": "as above"}, {"step": "Zr(CH3O)(MeCp)2(CH3)* → Zr(CH3O)(MeCp)2* + CH3*", "values": "as above"}, {"step": "Zr(CH3O)(MeCp)2* → Zr(CH3O)(MeCp)* + (MeCp)*", "values": "as above"}, {"step": "Zr(CH3O)(MeCp)* → Zr(MeCp)* + CH3O*", "values": "as above"}, {"step": "Zr(MeCp)* → Zr(cyclo[C(CH2)CHCHCHCH])* + H*", "values": "as above"}, {"step": "(MeCp)* → cyclo[C(CH3)CHCCHCH]* + H*", "values": "as above"}, {"step": "cyclo[C(CH3)CHCCHCH]* → cyclo[C(CH2)CHCCHCH]* + H*", "rev-vdW-DF2": [0.25, 1.15, 1.3, 3.1, 4.5], "r²SCAN+rVV10": [0.27, 1.26, 0.1, 2.2, 3.7], "optB88-vdW": [0.3, 1.11, 1.7, 3.5, 4.8], "RPBE": [0.7, 1.28, -0.1, 2.0, 3.5], "bonds_at_the_saddle": "C–H 2.04 Å", "log10_prefactor": 13.3}, {"step": "cyclo[C(CH2)CHCCHCH]* → cyclo[C(CH2)CCCHCH]* + H*", "rev-vdW-DF2": [-0.14, 0.82, 5.6, 6.9, 7.8], "r²SCAN+rVV10": [-0.13, 0.88, 4.9, 6.3, 7.4], "optB88-vdW": [-0.17, 0.82, 5.5, 6.8, 7.8], "RPBE": [-0.08, 0.9, 4.7, 6.1, 7.2], "bonds_at_the_saddle": "C–H 1.73 Å", "log10_prefactor": 14.1}, {"step": "cyclo[C(CH2)CCCHCH]* → cyclo[C(CH)CCCHCH]* + H*", "rev-vdW-DF2": [0.18, 1.34, 0.5, 2.7, 4.3], "r²SCAN+rVV10": [0.19, 1.4, -0.1, 2.2, 3.9], "optB88-vdW": [0.21, 1.44, -0.5, 1.9, 3.6], "RPBE": [0.34, 1.58, -2.0, 0.7, 2.5], "bonds_at_the_saddle": "C–H 1.52 Å", "log10_prefactor": 14.5}, {"step": "CH3O* → CH3* + O*", "values": "as above"}, {"step": "CH3* → CH2* + H*", "times": "2", "values": "as above"}, {"step": "CH2* → CH* + H*", "times": "2", "values": "as above"}, {"step": "2 CH* → C2H2*", "times": "4/5", "values": "as above"}, {"step": "C2H2* → CHC* + H*", "times": "4/5", "values": "as above"}, {"step": "CHC* → C2* + H*", "times": "2/5", "values": "as above"}, {"step": "CHC* + CH* → CHCHC*", "times": "2/5", "values": "as above"}, {"step": "CHCHC* + C2* → CCHCHCC*", "times": "2/5", "values": "as above"}, {"step": "CCHCHCC* → cyclo[CCCCHCH]*", "times": "2/5", "values": "as above"}, {"step": "2 H* → H2*", "times": "51/10", "values": "as above"}, {"step": "H2* → H2(g)", "times": "51/10", "values": "as above"}]}, "by_thermodynamics": {"about": "Each reactant's most favourable overall reaction by itself or with the film, whatever its rate, among the calculated solids and this network's gases, by rev-vdW-DF2's free energy at 300 °C.", "Zr(CH3O)(MeCp)2(CH3)": {"reaction": "54/13 ZrAl3(s) + Zr(CH3O)(MeCp)2(CH3)(g) → 1/3 Al2O3(s) + 2.949 Al4C3(s) + 67/13 ZrC(s) + 10 H2(g)", "electronic energy, and free energy at 200, 300 and 400 °C with each gas at 1 bar, in eV": {"rev-vdW-DF2": [-5.54, -12.14, -13.01, -13.91], "r²SCAN+rVV10": [-6.08, -12.68, -13.55, -14.45], "optB88-vdW": [-7.47, -14.07, -14.94, -15.84], "RPBE": [-0.17, -6.77, -7.64, -8.54]}, "agreement": "The functionals agree on the sign at 300 °C, where they differ by up to 7.30 eV, or 59% of its mean size."}, "Al(CH3)3": {"reaction": "9/13 ZrAl3(s) + Al(CH3)3(g) → 10/13 Al4C3(s) + 9/13 ZrC(s) + 9/2 H2(g)", "electronic energy, and free energy at 200, 300 and 400 °C with each gas at 1 bar, in eV": {"rev-vdW-DF2": [0.05, -2.14, -2.42, -2.72], "r²SCAN+rVV10": [0.12, -2.06, -2.35, -2.65], "optB88-vdW": [-0.24, -2.43, -2.71, -3.01], "RPBE": [1.48, -0.71, -0.99, -1.29]}, "agreement": "The functionals agree on the sign at 300 °C, where they differ by up to 1.72 eV, or 81% of its mean size."}}, "decomposition_in_the_gas": {"method": "Single points in Gaussian bases in our DFT code, on PBE0-D3(BJ) structures, for the single steps that a search with the learned potential OrbMol-v2 found likeliest. Saddles have transition-state theory's rates, and bonds that break without one a ceiling, from rejoining at every collision. The rates are for 10 Pa of the vapour in 100 Pa of N2, and are forward ones alone, so less is lost where the products rejoin. Surfaces, chains and routes of several steps aren't counted, and can be far faster. Against 5 measured rates of silanes' and aluminium alkyls' eliminations at high pressure, the rates were off by a mean factor of 18.1 in ωB97M-V, 19.8 in PBE0-D3(BJ) and 86.0 in r²SCAN-D4. As free-energy barriers, in ωB97M-V, 8 differences between them of over 0.2 eV (0.68 on average) were 29% off, and 100% had the right sign. So ωB97M-V missed our pass mark (tenfold, with differences under 50% off and 85% right in sign). No transition metal's rate was checked, nor the slowing at low pressure. These rates aren't in the simulation.", "Zr(CH3O)(MeCp)2(CH3)": {"fastest_at_400_°C": "Zr(CH3O)(MeCp)2(CH3) → Zr(HCHO)(MeCp)2 + CH4", "log10 of the calculated channels' forward rate per second at 200, 300 and 400 °C": {"ωB97M-V": [-4.4, -1.5, 0.6], "PBE0-D3(BJ)": [-2.4, 0.2, 2.0], "r²SCAN-D4": [-1.9, 0.6, 2.4], "ωB97M(2)": [-3.8, -0.9, 1.0]}}, "Al(CH3)3": {"fastest_at_400_°C": "Al(CH3)3 → Al(CH3)2 + CH3", "log10 of a ceiling on the calculated channels' forward rate per second at 200, 300 and 400 °C": {"ωB97M-V": [-21.6, -14.8, -9.9], "PBE0-D3(BJ)": [-18.9, -12.6, -8.1], "r²SCAN-D4": [-17.6, -11.4, -7.1], "ωB97M(2)": [-21.1, -14.3, -9.6], "CCSD(T)": [-20.3, -13.7, -9.0]}}}}, "simulated_growth": {"about": "Simulated every 25 °C. Growth is the metal's atoms a nm² in the last cycle, and counts from 0.15. It's unlimited, as in chemical vapour deposition, if it's over 30 or if a dose of the precursor by itself still deposits over a quarter as much after 200 to 1,900 s of it, on the shared steps, which lack any traps or routes that this cycle's add. That deposit may then still be changing, by tenfold or more. What one reactant deposits otherwise is named at about that share, and etching is a net loss of the metal. Such rates assume an endless supply of gas. Self-limited growth needn't be saturated, since the cycle may clear the residues that stop a reactant by itself. A window is where growth is self-limited, the metal's share of the deposit is within 9 at.% of the film's, the precursor doesn't go on depositing with its residues, and no foreign solid is named. One is named only if it's favoured at the end of every dose (in unlimited growth, of the precursor's), among the elements and the incomplete set of compounds, nearly all binary, that were calculated. The face also has to hold over one atom a nm² of each of its foreign elements, even if only in whole ligands, so a solid may be favoured within a window too. Of several, the one that gains most for each of its atoms is named, though another may be more stable. All four functionals put every checked deposition from a halide, a carbonyl or RuO4 too far uphill, by about half of its enthalpy's mean size, so a lack of growth, or etching, may be false even where they agree.", "doubt": "The precursor's carbon has no sink in the model's main runs, so any that stays shuts the face, and limits the growth by assumption. A lack of deposition by the precursor alone, or a window's upper end, is therefore no sign that it's stable. In the other limit, if its carbon can also become graphite with no barrier, which may be too easy, the precursor alone still stops up to 650 °C in rev-vdW-DF2. Other residues, or fragments that don't reach bare C, can still shut the face, so that is no sign of stability either.", "rev-vdW-DF2": {"outcomes": {"50 to 175 °C": "no growth of ZrAl3, with solid ZrC favoured", "200 to 325 °C": "no growth of ZrAl3, with solid C favoured", "350 °C": "no growth of ZrAl3, with solid C favoured; the co-reactant by itself, from the clean face, goes on depositing its own metal", "375 to 650 °C": "the cycles deposit an excess of the co-reactant's metal, with solid C favoured; the co-reactant by itself, from the clean face, goes on depositing its own metal"}, "°C": [100, 150, 200, 250, 300, 350, 400], "Zr in a cycle": [0, 0, 0, 0, 0, 0, 0], "Al in a cycle": [0, 0, 0, 0, 0, 0.36, 3.7], "Zr from the precursor alone, with no sink for its carbon": [0, 0, 0, 0, 0, 0, 0], "Zr from the precursor alone, if its residues can form solids, and its carbon graphite, with no barrier": [0, 0, 0, 0, 0, 0, 0], "atoms from Al(CH3)3 alone, in one dose after a long exposure of the clean face": [0, 0, 0, 0, 0.027, 0.37, 3.7], "C left in broken ligands by its first dose": [0.99, 6.4, 12, 13, 14, 14, 14], "at_350_°C_where_the_cycles_give_no_growth": {"left_on_each_nm2": {"Al*": 10, "cyclo[CCCCHCH]*": 2.5, "O*": 1.1, "Zr(cyclo[C(CH2)CHCHCHCH])*": 1.0}, "most_limiting_step": "The face is still slowly filling with C, of which the doses remove less than they bring."}}, "r²SCAN+rVV10": {"outcomes": {"50 °C": "no growth of ZrAl3", "75 to 175 °C": "no growth of ZrAl3, with solid ZrC favoured", "200 to 250 °C": "no growth of ZrAl3, with solid C favoured", "275 to 300 °C": "no growth of ZrAl3, with solid C favoured; the co-reactant by itself, from the clean face, goes on depositing its own metal", "325 to 650 °C": "the cycles deposit an excess of the co-reactant's metal, with solid C favoured; the co-reactant by itself, from the clean face, goes on depositing its own metal"}, "°C": [100, 150, 200, 250, 300, 350, 400], "Zr in a cycle": [0, 0, 0, 0, 0, 0, 0], "Al in a cycle": [0, 0, 0, 0.036, 0.77, 8.8, 67], "Zr from the precursor alone, with no sink for its carbon": [0, 0, 0, 0, 0, 0, 0], "Zr from the precursor alone, if its residues can form solids, and its carbon graphite, with no barrier": [0, 0, 0, 0, 0, 0, 0], "atoms from Al(CH3)3 alone, in one dose after a long exposure of the clean face": [0, 0, 0, 0.041, 0.78, 8.7, 67], "still_changing_in_the_last_cycle": "200, 250 and 500 to 525 °C", "C left in broken ligands by its first dose": [0.73, 2.3, 9.3, 11, 15, 14, 14], "at_300_°C_where_the_cycles_give_no_growth": {"left_on_each_nm2": {"Al*": 6.2, "Al(CH3)*": 2.2, "O*": 1.3, "Zr(cyclo[C(CH2)CHCHCHCH])*": 1.3}}}, "optB88-vdW": {"outcomes": {"50 to 200 °C": "no growth of ZrAl3, with solid ZrC favoured", "225 to 325 °C": "no growth of ZrAl3, with solid C favoured", "350 to 375 °C": "no growth of ZrAl3, with solid C favoured; the co-reactant by itself, from the clean face, goes on depositing its own metal", "400 to 650 °C": "the cycles deposit an excess of the co-reactant's metal, with solid C favoured; the co-reactant by itself, from the clean face, goes on depositing its own metal"}, "°C": [100, 150, 200, 250, 300, 350, 400], "Zr in a cycle": [0, 0, 0, 0, 0, 0, 0], "Al in a cycle": [0, 0, 0.0054, 0, 0, 0.28, 2.9], "Zr from the precursor alone, with no sink for its carbon": [0, 0, 0, 0, 0, 0, 0], "Zr from the precursor alone, if its residues can form solids, and its carbon graphite, with no barrier": [0, 0, 0, 0, 0, 0, 0], "atoms from Al(CH3)3 alone, in one dose after a long exposure of the clean face": [0, 0, 0, 0, 0.0064, 0.28, 2.9], "still_changing_in_the_last_cycle": "325 °C", "C left in broken ligands by its first dose": [0.38, 2.5, 9.0, 12, 15, 15, 14], "at_375_°C_where_the_cycles_give_no_growth": {"left_on_each_nm2": {"Al*": 13, "cyclo[CCCCHCH]*": 2.3, "O*": 1.3, "Zr(cyclo[C(CH2)CHCHCHCH])*": 1.2}, "most_limiting_step": "Zr(cyclo[C(CH3)CHCCHCH])* → Zr* + cyclo[C(CH3)CHCCHCH]*, in the dose and purge of Al(CH3)3. Its barrier on the bare face is 2.30 eV. Made ten times faster both ways, it raises the growth a few cycles later from 0.00014 to 0.0011, the most of 5 tried that pile up no residue. Over the last 20 of 200 more cycles the mean growth is 0.00082 with that haste, and 0.00015 without. It makes a bare adatom, which real growth may not need."}}, "RPBE": {"outcomes": {"50 to 150 °C": "no growth of ZrAl3", "175 to 250 °C": "no growth of ZrAl3, with solid C favoured", "275 to 300 °C": "no growth of ZrAl3; the co-reactant by itself, from the clean face, goes on depositing its own metal", "325 to 650 °C": "the cycles deposit an excess of the co-reactant's metal; the co-reactant by itself, from the clean face, goes on depositing its own metal"}, "°C": [100, 150, 200, 250, 300, 350, 400], "Zr in a cycle": [0, 0, 0, 0, 0, 0, 0], "Al in a cycle": [0, 0, 0, 0.012, 0.85, 7.3, 49], "Zr from the precursor alone, with no sink for its carbon": [0, 0, 0, 0, 0, 0, 0], "Zr from the precursor alone, if its residues can form solids, and its carbon graphite, with no barrier": [0, 0, 0, 0, 0, 0, 0], "atoms from Al(CH3)3 alone, in one dose after a long exposure of the clean face": [0, 0, 0, 0.061, 0.83, 7.3, 49], "still_changing_in_the_last_cycle": "250 °C", "C left in broken ligands by its first dose": [0, 0, 0, 0, 0, 0, 0], "at_300_°C_where_the_cycles_give_no_growth": {"left_on_each_nm2": {"Al*": 12, "CH*": 0.16, "CH2*": 0.15, "cyclo[C(CH)CCCHCH]*": 0.053}}}, "rev-vdW-DF2, if every adsorbate crowds every other": {"50 °C": "no growth of ZrAl3, with solid ZrH2 favoured", "75 to 225 °C": "no growth of ZrAl3, with solid ZrC favoured", "250 to 325 °C": "no growth of ZrAl3, with solid C favoured", "350 °C": "no growth of ZrAl3, with solid C favoured; the co-reactant by itself, from the clean face, goes on depositing its own metal", "375 to 575 °C": "the cycles deposit an excess of the co-reactant's metal, with solid C favoured; the co-reactant by itself, from the clean face, goes on depositing its own metal", "600 to 650 °C": "the cycles deposit an excess of the co-reactant's metal, with solid C favoured; the co-reactant by itself, from the clean face, goes on depositing its own metal; the precursor by itself deposits more if its residues can form ZrC"}}, "one_simulated_cycle": {"about": "Cycle 100 of rev-vdW-DF2's simulation at 400 °C, on each nm². Only the largest amounts are given.", "doses": [{"dose": "Zr(CH3O)(MeCp)2(CH3)", "gases_given_off_less_taken_up": {"CH3(g)": 0.13, "Al(CH3)3(g)": 0.042}, "left_after_its_purge": {"Al*": 10, "cyclo[CCCCHCH]*": 2.9, "O*": 1.1, "Zr(cyclo[C(CH2)CHCHCHCH])*": 0.93, "Al(CH3)*": 0.28, "Zr(cyclo[C(CH3)CHCCHCH])*": 0.11}, "change_in_solids": {"Al(s)": 0.22}}, {"dose": "Al(CH3)3", "gases_given_off_less_taken_up": {"CH3(g)": 11, "Al(CH3)3(g)": -3.8}, "left_after_its_purge": {"Al*": 10, "cyclo[CCCCHCH]*": 2.9, "O*": 1.1, "Zr(cyclo[C(CH2)CHCHCHCH])*": 0.93, "Al(CH3)*": 0.53, "Zr(cyclo[C(CH3)CHCCHCH])*": 0.11}, "change_in_solids": {"Al(s)": 3.5}}]}, "simulated_window_up_to_400_°C": {"rev-vdW-DF2": "none", "r²SCAN+rVV10": "none", "optB88-vdW": "none", "RPBE": "none", "agreement": "No functional has one.", "rev-vdW-DF2, if every adsorbate crowds every other": "none"}}